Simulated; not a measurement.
{"formula": "ErAuO3", "space_group": "P2_1/m", "property": "band gap", "method": {"name": "HSE06, without phonons or spin–orbit coupling, but for the values that name the coupling", "program": "our DFT code", "known_error": "In our one test on a compound with trivalent Cu, Ag or Au, the mixed-valent AgO, HSE06's gap was a few tenths of an eV narrower than the measured one, though it often overstates other metals' gaps between d levels."}, "notes": ["If this gap lies between the filled and the empty d levels of Au, excitations within that shell can absorb light far below it.", "HSE06's band edges were sought on its k-mesh, at points where the ground state's bands lie at or near their edges, and where its own levels pointed to a narrower gap. So a place that symmetry doesn't fix is usually taken from those bands, and is only rough.", "Real 4f levels can lie within the gap, and absorb light below it.", "Coordinates of k are in the reciprocal axes of the conventional cell.", "The remaining notes are on the crystal's structure and ground state.", "Er is calculated as trivalent, with its 4f electrons held in the core, so their moment and levels are left out. Its PAW file is pslibrary's, regenerated with an added f projector that was set by agreement with VASP.", "The ground state's values with spin–orbit coupling are our DFT code's without it, plus the changes that VASP finds in r²SCAN, since our DFT code can't add it with our PAW files that hold 4f electrons in the core."], "values": {"band_gap_eV": 2.62, "gap_type": "indirect", "valence_top_at": "zone-boundary point k = (0, 0, 0.5)", "conduction_bottom_at": "near k = (0.22, 0, −0.49)", "least_direct_gap_eV": 2.72, "least_direct_gap_at": "near k = (0.14, 0, 0.44)", "band_gap_with_spin_orbit_eV": 2.68, "least_direct_gap_with_spin_orbit_eV": 2.78}, "structure": {"cell": {"a": 3.367, "b": 6.724, "c": 5.483, "beta": 90.64}, "sites": [["Er", "2e", 0.2636, 0.25, 0.5044], ["Au", "2a", 0, 0, 0], ["O", "2e", 0.8126, 0.25, 0.1687], ["O", "4f", 0.2466, 0.5567, 0.3249]], "relaxed_in": "r²SCAN", "starting_structure": "a calculated one from the Alexandria database"}, "ground_state": {"method": "r²SCAN", "program": "our DFT code", "energy_above_hull_meV_per_atom": 0, "band_gap_eV": 1.41, "band_gap_with_spin_orbit_eV": 1.47, "magnetic_order_without_4f_moments": "none"}, "notes_on_the_results": {"notes": ["The gap with spin–orbit coupling is HSE06's, plus the 0.06 eV that the coupling adds to the gap in VASP's r²SCAN on this structure. That is only an estimate. The least direct gap with it is estimated in the same way. The coupling can't be added in our DFT code, since our PAW files with 4f electrons in the core are only scalar-relativistic.", "In hindsight, the test on AgO probably shows no error of HSE06's."]}, "run_times": {"this_property": ["Our DFT code, HSE06 single point with band energies (10 atoms, 144 k-points, bands at 4 k-points): 2.3 min on 16 vCPUs (Intel Xeon)."]}}